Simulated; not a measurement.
{"formula": "BaYAgSe2S", "space_group": "Cmcm", "property": "lattice thermal conductivity", "of": {"temperature_K": 300}, "method": {"name": "the phonons' Boltzmann equation with three-phonon, four-phonon and isotope scattering, and wave-like tunnelling between branches, on forces from r²SCAN+rVV10", "program": "The DFT code, phono3py 4.13 and FourPhonon 1.3, with our own scripts for the force constants", "known_error": "In our test of r²SCAN near 300 K on 44 crystals that are bonded in three dimensions, it lay typically 13% above single crystals' measured values and 50% above polycrystals', and one in ten was off by a factor of 2."}, "notes": ["The crystal is taken as perfectly ordered, and any mixing of its elements on one kind of site, as in a solid solution, would usually lower the conductivity, and greatly if their masses differ widely.", "The conductivity is a mean over directions, for the perfect lattice as it is at 0 K, whether or not that survives to this temperature.", "The force constants were fitted to the forces in 118 randomly displaced supercells, with Born charges found by perturbation theory with r²SCAN.", "The strongest bonds set the cubic forces' share, which says little of a loosely held atom.", "The carriers' medians are weighted by the heat that each mode carries, and that of the free path needn't be the product of the other two. These medians follow whichever modes still carry the heat, so more scattering can raise them.", "Branches are counted from the lowest at each wavevector.", "The phonons' mesh has 750 wavevectors, and a listed mode's share of the heat is that of all its equivalent wavevectors together. The modes nearest Γ also stand for the longer waves that the mesh misses, so their shares, and those of the lowest frequencies, depend on the mesh.", "Tunnelling between branches is in the conductivity, and is left out of the shares of the heat and of the medians.", "Wavevectors q are in the reciprocal axes of the conventional cell.", "The remaining notes are on the crystal's structure and ground state.", "r²SCAN+rVV10 puts Cu's and Ag's filled d levels too high, so such a compound's gap is typically 0.6 to 1.1 eV too narrow, and can close."], "values": {"conductivity_W_per_m_K": 2.5, "conductivity_by_axis_W_per_m_K": {"a": 3.1, "b": 1.8, "c": 2.6}, "isotopically_pure_conductivity_W_per_m_K": 2.5, "conductivity_in_100_nm_grains_W_per_m_K": 1.8, "conductivity_by_axis_within_one_100_nm_grain_W_per_m_K": {"a": 2.3, "b": 1.2, "c": 1.9}, "frequency_below_which_heat_is_carried_in_100_nm_grains_cm-1": {"50%": 51, "90%": 130}, "percent_of_heat_by_the_lowest_three_branches_in_100_nm_grains": 55, "lattice_thermal_diffusivity_mm2_per_s": 1.6, "isochoric_heat_capacity_MJ_per_m3_K": 1.55, "heat_carriers": {"median_free_path_nm": 30, "median_speed_km_per_s": 2.0, "median_lifetime_ps": 14, "percent_of_heat_capacity_that_carries_half_the_heat": 1.2}, "frequency_below_which_heat_is_carried_cm-1": {"50%": 42, "90%": 112}, "percent_of_heat_by_frequency_cm-1": {"0 to 20": 13, "20 to 40": 35, "40 to 60": 24, "60 to 80": 9, "80 to 100": 5, "100 to 120": 6, "120 to 140": 2, "140 to 160": 2, "over 160": 4}, "percent_of_heat_by_branch": {"1": 23, "2": 18, "3": 26, "4": 4, "5": 5, "6": 1, "7 to 36": 24}, "modes_that_carry_the_most_heat": [{"branch": 3, "at": "q = (0, 1/5, 0)", "equivalent_wavevectors": 2, "frequency_cm-1": 18, "speed_km_per_s": 3.7, "lifetime_ps": 110, "percent_of_heat": 3.4}, {"branch": 3, "at": "q = (1/15, 0, 0)", "equivalent_wavevectors": 2, "frequency_cm-1": 22, "speed_km_per_s": 4.1, "lifetime_ps": 68, "percent_of_heat": 3.1}, {"branch": 1, "at": "q = (1/15, 1/5, 0)", "equivalent_wavevectors": 4, "frequency_cm-1": 15, "speed_km_per_s": 2.1, "lifetime_ps": 120, "percent_of_heat": 2.5}, {"branch": 3, "at": "q = (0, 0, 1/5)", "equivalent_wavevectors": 2, "frequency_cm-1": 27, "speed_km_per_s": 4.0, "lifetime_ps": 42, "percent_of_heat": 2.3}, {"branch": 3, "at": "q = (1/15, 1/5, 1/5)", "equivalent_wavevectors": 8, "frequency_cm-1": 38, "speed_km_per_s": 3.7, "lifetime_ps": 16, "percent_of_heat": 2.0}, {"branch": 3, "at": "q = (1/15, 0, 1/5)", "equivalent_wavevectors": 4, "frequency_cm-1": 34, "speed_km_per_s": 3.8, "lifetime_ps": 24, "percent_of_heat": 1.8}, {"branch": 3, "at": "q = (0, 1/5, 1/5)", "equivalent_wavevectors": 4, "frequency_cm-1": 32, "speed_km_per_s": 3.8, "lifetime_ps": 24, "percent_of_heat": 1.8}, {"branch": 3, "at": "q = (1/15, 1/5, 0)", "equivalent_wavevectors": 4, "frequency_cm-1": 30, "speed_km_per_s": 4.0, "lifetime_ps": 21, "percent_of_heat": 1.5}], "heat_capacity_weighted_anharmonic_linewidth_percent_of_frequency": 1.9, "cubic_forces_at_classical_thermal_displacements_percent_of_harmonic": 20, "four_phonon_percent_of_heat_carrying_phonons_scattering": 9, "tunnelling_percent_of_conductivity": 5}, "structure": {"cell": {"a": 4.218, "b": 13.945, "c": 10.44}, "sites": [["Ag", "4c", 0, 0.4714, 0.25], ["Ba", "4c", 0, 0.7413, 0.25], ["Y", "4a", 0, 0, 0], ["Se", "8f", 0, 0.361, 0.0488], ["S", "4c", 0, 0.0733, 0.25]], "relaxed_in": "r²SCAN+rVV10", "starting_structure": "a calculated one from the Open Quantum Materials Database"}, "ground_state": {"method": "r²SCAN+rVV10", "program": "dft", "energy_above_hull_meV_per_atom": 0, "magnetic_order": "none"}, "notes_on_the_results": {"notes": ["The conductivity would be 10% higher without four-phonon scattering, and 1% lower in the relaxation-time approximation.", "Our own correction for the longest sound waves, which phono3py's mesh samples poorly, gives 11% of the conductivity.", "The grains' walls are taken to scatter every phonon. The conductivity in grains includes 0.12 W/(m K) of tunnelling, which was calculated again with the walls' scattering added to the modes' widths. The values by axis within one grain include tunnelling.", "Tunnelling isn't calculated again for the mean values without four-phonon scattering and with one isotope of each element, but is held at 0.12 W/(m K).", "By the fitted force constants, the lowest optical mode at Γ is 55 cm⁻¹, moving the atoms mostly along a, with 57% of its kinetic energy on Ag and 35% on Ba; and the lowest mode of the waves that double the cell, at q = (0, 0, 1/2), is 34 cm⁻¹, moving the atoms mostly along b, with 29% of its kinetic energy on Se, 27% on Ba, 24% on Ag and 14% on Y. Under 40 cm⁻¹ the fit can be off by tens of cm⁻¹, and can hide a weak instability. A mode can be low because its atoms are heavy, so these shares needn't show which atom is held most loosely.", "A separate calculation of its harmonic spectrum, by frozen waves, found no imaginary mode at its own wavevectors."]}, "run_times": {"this_property": ["Drawing of randomly displaced supercells: 1 s on 4 vCPUs (Intel Xeon).", "r²SCAN+rVV10 single point, 122 runs: from 9 s (36 atoms, 8 k-points) to 72 s (60 atoms, 24 k-points) on 16 vCPUs (AMD EPYC), summing to 42 min.", "r²SCAN DFPT permittivity and Born charges with their ground state (12 atoms, 81 k-points, further k-points of its own for the field's response): 60 s on 16 vCPUs (AMD EPYC).", "phono3py and FourPhonon, phonon Boltzmann transport with three-phonon scattering and randomly sampled four-phonon processes, after a fit of force constants to given forces (12 atoms, 750 three-phonon q-points): 4.0 min on 16 vCPUs (AMD EPYC).", "Together these used 13 vCPU-hours."]}}